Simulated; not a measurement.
{"step": "CO2* → CO* + O*", "face": "IrSi(011)", "about": "Part of a network of reactions for the thermal atomic layer deposition of IrSi on itself. The slab was cut from the crystal at rev-vdW-DF2's lattice (a = 5.556, b = 3.295, c = 6.265 Å), and is 7.4 Å thick, with its lowest 50% of atoms held and Si outermost. In rev-vdW-DF2 it had the lowest surface energy, by only 1 to 3%, of 38 endings of 9 low-index faces that aren't polar, each in its smallest cell, at chemical potentials midway between those of the film's equilibria with its two neighbouring solids. In rev-vdW-DF2's tests of this slab with Cl, CO and an adatom, a finer k-mesh than the energies' moved an energy of adsorption by up to 0.03 eV (1.6%), and more held layers by 0.07 eV (4.1%), where the percentages are of those energies' mean size.", "method": "Plane-wave PAW DFT in our DFT code. rev-vdW-DF2 made the structures and vibrations, from starts that learned potentials proposed, and r²SCAN+rVV10, optB88-vdW and RPBE are single points on those structures. optB88-vdW is close kin to rev-vdW-DF2, so their agreement shows little, and RPBE has no dispersion, so it binds large fragments too weakly. A star marks what is adsorbed. Each fragment is alone in its cell on a clean face, where a film that grows is crowded and rough. Energies are electronic, with no zero-point energy unless they say so. The slab is Ir48Si48, with its lowest 48 atoms held, in a cell of 1.57 nm² by 22.5 Å, with a dipole correction. Its k-mesh is 2×2 shifted for structures and 2×2 shifted for energies, which are extrapolated from a Gaussian smearing of 0.2 eV. Each energy had a search for lower electronic states. rev-vdW-DF2's also tested for a magnet, and the other methods have spin only where it found one. Wavenumbers are with the slab held still, so by the reduced mass the stretch of a bond to one of its atoms is too low, by up to about half where that atom is much the lighter. Reactants and products are each at their lowest found, and apart, from runs that aren't among those timed here. Free molecules and solids were relaxed in rev-vdW-DF2 too, in cells and meshes of their own, and each method has one cutoff for them and the slab. Atoms count as bonded within 1.22 times the sum of their covalent radii plus 0.1 Å, and hollows of different stacking aren't told apart.", "search": "The learned potential PET-MAD began 18 scans and 40 guesses with the bonds half made, and refined the lowest, which it also tried at 24 other places. Another learned potential climbed from 32 copies of the lowest tops. DFT tried 3 of the lowest paths, and a lower one may exist. Moves between sites and conformers are taken to be faster than the step. One calculator jumped between all these structures, which is the likely cause of any warning on its trajectory's energy.", "known_errors": ["Against 15 barriers of small molecules on Ru, Rh, Ir and NiAl, derived from measurements (three are those of functionals that match molecular beams, one of them RPBE), the mean absolute error was 0.41 eV (46% of the mean size) in rev-vdW-DF2, 0.50 (55%) in r²SCAN+rVV10, 0.35 (39%) in optB88-vdW and 0.16 (18%) in RPBE. On average rev-vdW-DF2 put the 7 from the gas 0.56 eV (77%) too low, the 5 splittings on the surface 0.29 eV (31%) too low and the 3 recombinations 0.28 eV (22%) too high. In rev-vdW-DF2, 29 differences between them of over 0.2 eV (0.87 on average) were 58% off, and 86% had the right sign. So rev-vdW-DF2 missed our pass mark (0.2 eV and 25%, with differences under 50% off and 85% right in sign). RPBE met it. Trends between faces are barely tested. No measured case had a halogen, a precursor or a large ligand, or was on Mo or a silicide.", "A random 162 steps were searched again on PET-MAD alone, about three times as hard and from another seed. In rev-vdW-DF2 its top was over 0.1 eV lower (about 14% of a typical barrier) in 24, and that much higher in 11. Only 10 of the lower ones were converged saddles that lead to the products, and those were at most 0.5 eV lower.", "As a test of the program alone, VASP made r²SCAN+rVV10 single points on the same structures for 1099 steps of smaller fragments without spin. Its barriers differed from our DFT code's by a mean 0.004 eV (0.6% of their mean size), and by at most 0.03."], "outcome": "The top is a saddle that was converged on DFT's forces, with a negative curvature along its mode. DFT relaxations from its two sides gave the structures before and after it. Those could stop at 0.05 eV/Å, so either may be a shelf and no true minimum.", "top_above_the_reactants_eV": {"rev-vdW-DF2": 0.63, "r²SCAN+rVV10": 0.72, "optB88-vdW": 0.55, "RPBE": 0.58, "range": "0.17 eV, 27% of their mean size (0.17 eV without RPBE)"}, "top_above_the_free_molecule_eV": {"rev-vdW-DF2": -0.34, "r²SCAN+rVV10": -0.51, "optB88-vdW": -0.4, "RPBE": 0.28, "range": "0.79 eV, 207% of their mean size (0.17 eV without RPBE)", "signs": "differ, but only by RPBE's"}, "reaction_energy_eV": {"rev-vdW-DF2": 0.41, "r²SCAN+rVV10": 0.5, "optB88-vdW": 0.34, "RPBE": 0.39, "range": "0.16 eV, 39% of their mean size (0.16 eV without RPBE)", "signs": "agree"}, "rates": {"about": "By transition-state theory, at kT/h over the highest in free energy of the top and the two sides, with no tunnelling, diffusion or count of equivalent paths. Where two fragments meet, a constant is per site, and is to be multiplied by both coverages. The adsorbate's atoms vibrate harmonically on a rigid slab, with imaginary modes and those under 50 cm⁻¹ raised to that, which understates the entropy of what is loosely bound.", "°C": [200, 300, 400], "forward": {"rev-vdW-DF2_zero_point_change_to_the_top_eV": -0.05, "rev-vdW-DF2_prefactor_over_the_top_at_300_°C_per_s": "1.6e+13", "log10_rate_constant_per_s": {"rev-vdW-DF2": [6.9, 8.1, 8.9], "r²SCAN+rVV10": [6.0, 7.3, 8.2], "optB88-vdW": [7.8, 8.8, 9.5], "RPBE": [7.5, 8.5, 9.3], "range": [1.8, 1.5, 1.3], "range_without_RPBE": [1.8, 1.5, 1.3]}}, "backward": {"rev-vdW-DF2_zero_point_change_to_the_top_eV": -0.01, "rev-vdW-DF2_prefactor_over_the_top_at_300_°C_per_s": "7.3e+12", "log10_rate_constant_per_s": {"rev-vdW-DF2": [10.5, 10.9, 11.2], "r²SCAN+rVV10": [10.5, 10.9, 11.3], "optB88-vdW": [10.6, 11.1, 11.3], "RPBE": [10.9, 11.3, 11.5], "range": [0.4, 0.4, 0.3], "range_without_RPBE": [0.1, 0.2, 0.1]}}, "from_the_gas": {"about": "Of an ideal gas that is trapped at every collision, and then either leaves or takes this step, on 15 sites a nm².", "collisions_per_site_and_s_at_10_Pa": [12000.0, 11000.0, 10000.0], "log10_chance_per_collision": {"rev-vdW-DF2": [-0.1, -0.3, -0.5], "r²SCAN+rVV10": [0.0, 0.0, 0.0], "optB88-vdW": [0.0, -0.1, -0.2], "RPBE": [-6.0, -5.4, -5.0], "range": [6.0, 5.4, 5.0], "range_without_RPBE": [0.1, 0.3, 0.5]}}}, "in_rev-vdW-DF2": {"apart": {"CO2*": "O to 1 Si; C to 1 Ir and 1 Si", "CO*": "C to 2 Ir", "O*": "O to 1 Ir and 1 Si"}, "along_the_path": {"before": {"eV_against_the_top_on_the_structures_mesh": -0.64, "parting_C2–O3_Å": 1.37, "bonded": "C to 1 Ir and 1 Si; O to 1 Si"}, "top": {"eV_against_the_top_on_the_structures_mesh": 0.0, "parting_C2–O3_Å": 2.06, "bonded": "C to 1 Ir; O to 1 Si"}, "after": {"eV_against_the_top_on_the_structures_mesh": -0.19, "parting_C2–O3_Å": 2.87, "bonded": "C to 1 Ir; O to 1 Si"}}, "at_the_top": {"bonds_to_the_slab_Å": {"C2–Ir(s)": [1.94], "O3–Si(s)": [1.59]}, "own_bonds_Å": {"O1–C2": 1.16}, "bader_charge_e": -1.32, "bader_charges_e": {"O1": -1.09, "C2": 1.06, "O3": -1.29}, "work_function_eV": {"clean": 4.95, "with_it": 5.5}, "d_band_centre_of_the_bonded_atoms_when_clean_eV": -2.08, "largest_move_of_a_slab_atom_Å": 0.34, "wavenumbers_cm-1": "288i 78 132 159 341 447 471 812 1950", "structure_Å": "O1 0.00 0.00 2.31; C2 0.25 -0.54 1.32; O3 0.37 -2.53 1.83; Ir(s) 0.68 -0.56 -0.58; Si(s) 0.49 -2.96 0.30"}}, "notes": ["No barrier was sought between the gas and its adsorbed state."], "run_times": ["a search for a fragment's poses with the learned potential PET-MAD (99 atoms): 489 s on 16 vCPUs (AMD EPYC).", "a search for a step's saddles with the learned potential PET-MAD (99 atoms): 648 s on 16 vCPUs (AMD EPYC).", "rev-vdW-DF2 search for a saddle and its ends in our DFT code, with the learned potential PET-MAD choosing the steps (99 atoms): 1,064 s on 16 vCPUs (Intel Xeon).", "rev-vdW-DF2 relaxation of a slab in our DFT code (96 atoms): 55 s on 16 vCPUs (AMD EPYC).", "rev-vdW-DF2 single point on a slab in our DFT code, with a search for lower electronic states, 3 runs (96 to 99 atoms): 24 to 275 s each on 16 vCPUs (AMD EPYC).", "r²SCAN+rVV10 single point on a slab in our DFT code, with a search for lower electronic states, 2 runs (96 to 99 atoms): 122 to 126 s each on 16 vCPUs (AMD EPYC).", "optB88-vdW single point on a slab in our DFT code, with a search for lower electronic states, 2 runs (96 to 99 atoms): 24 to 45 s each on 16 vCPUs (AMD EPYC).", "RPBE single point on a slab in our DFT code, with a search for lower electronic states, 2 runs (96 to 99 atoms): 22 to 28 s each on 16 vCPUs (AMD EPYC).", "searches for saddles and their ends with a learned potential, and not DFT (99 atoms): 21 s on one shared H100.", "rev-vdW-DF2 force constants of an adsorbate by finite differences in our DFT code (99 atoms): 1,177 s on 16 vCPUs (Intel Xeon)."]}